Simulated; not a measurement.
{"film": "amorphous In–Ga–Zn oxide (In:Ga:Zn = 1:1:2)", "defect": "one H in an oxygen vacancy", "method": "Plane-wave PAW DFT in VASP 6.6.1, with the potentials In_d, Ga_d_GW, Zn, O and H, at 450 eV, in a periodic amorphous cell of about 72 metal atoms, made self-consistent at the one k-point (¼, ¼, ¼). Each run begins with a rough one in PBEsol, which in a charged cell gives a BRMIX warning, as it starts from neutral atoms. Every run is a single point at a structure that r²SCAN relaxed in our DFT code, in a cell that a learned potential had quenched. A defect's structure is a minimum from a search about one site. It needn't be the lowest there, nor its charge the stable one. The cell has one defect for about 100 O, and a uniform background cancels any charge. Its O are matched to the perfect film's by the least movement, which also names any vacant site, and a distance from the defect is from the nearest of that site and its H. r²SCAN and LAK are meta-GGAs, and HSE06 is a screened hybrid. A shift is a core electron's binding energy, as XPS sees it, less its element's mean in the perfect cell. An initial-state shift has no hole, and is that of the depth of r²SCAN's 1s level, for the metals too. A shift with the hole comes from the cost in total energy of taking an electron from one atom's O 1s, In 3d, Ga 2p or Zn 2p shell and out of the cell, while the valence electrons relax, without spin, and the atoms and the other core electrons are held. That cost less the 1s level's depth is set against its mean over eight O, or two atoms of that metal, drawn at random from the perfect cell, and the difference is added to the initial-state shift. A defect's cell is aligned with the perfect one on the levels of the half of the atoms that lie furthest from the defect. The atoms described are any hydroxyl's O, the nearest metal to any H on metal and, where electrons are trapped, the nearby metal or pair of metals whose spheres gain most s electrons in r²SCAN. Beside an H, those must also match the metals that hold the electrons in our DFT code. If that leaves no O or no metal, the most changed one is added, which is that within 4 Å whose 1s level the defect moves most, up or down. In, Ga and Zn count as bonded to O within 2.65, 2.35 and 2.5 Å, and to H within 2.45, 2.2 and 2.25, and H to O within 1.3.", "film's_making": "The film is modelled by 8 cubic, periodic and stoichiometric cells of 162 atoms, with no surface and no hydrogen of their own. A learned potential cooled each from a melt, at 30 K/ps from 1,900 to 700 K, at no pressure. Most compositions were cooled more slowly, but those like this one then tend to crystallise. r²SCAN relaxed the cells to zero pressure, though a cube keeps a shear stress of about 1 GPa, and aged them: it put a vacancy (neutral, and +2) or a proton at each O, or a hydride beside each metal atom, relaxed, undid that and relaxed again, and kept any form that was over 0.04 eV lower with no O–O or metal–metal bond. A wider search can still find lower ones. A sputtered or ALD film isn't made so, and its structure may differ.", "known_errors": "An initial-state shift can have the wrong sign beside a defect: in our first 450 or so defects, r²SCAN's hole added 0.4 to 1.0 eV at a hydroxyl, and took 0.3 to 1.0 eV from a metal with trapped electrons, 0.2 ± 0.1 from a hydride's metal and 0.1 ± 0.2 from an O beside a vacancy. Beside a charged defect that was alone, with no free carriers, the shifts would be roughly 0.2 eV higher for each positive charge and lower for each negative one, which can be 100% of them, and that isn't added. The few drawn atoms leave the zero of the shifts with a hole unsure by about 0.04 eV, or 8% of a shift of 0.5 eV. In five defects' cells, a cutoff of 600 eV or four k-points moved r²SCAN's shifts by at most 0.01 eV, or 2% of their mean size. Between gases, such shifts were within about 5% of those of PySCF with all electrons, though each metal had only two or three gases. No larger cell was tried, and no second code has repeated a film.", "lab_check": "Against hydroxyls' measured O 1s shifts in eight crystalline hydroxides and oxyhydroxides, r²SCAN's were 14% (0.16 eV) off on average, mostly too small, which passes our bar of 25%. LAK's and HSE06's were 12% off. In amorphous InGaZnO₄, ZnGa₂O₄ and ZnAl₂O₄, seven separations of O 1s from a metal's line, less the same in that metal's own oxide, were 92% (0.23 eV) off in r²SCAN, which misses that bar, though the sources themselves scatter by 0.1 to 0.3 eV. The shifts of metal–metal bonds in GaSe and InSe had the right sign and were 33% too small, but are too few for a test. No shift at a vacancy or a hydride was checked.", "series": "XPS shifts: single H atoms in oxygen vacancies in amorphous In–Ga–Zn oxide (In:Ga:Zn = 1:1:2)", "cell": {"name": "cell 5, site 81", "atoms_with_no_defect": "In18 Ga18 Zn36 O90", "side_Å": 12.83, "film's_density_g/cm³": 5.67}, "charge": "+1", "hydrogen_is": "H on metal", "metals_about_the_vacant_site_in_the_perfect_film": "InGaZn2", "atoms_within_4_Å_of_the_defect_or_described_below,_by_their_numbers_in_this_cell,_xyz_in_Å": "the vacant site: 0.19 0.18 0.45; H 161: 0.00 0.00 0.00; Zn 38: -0.44 -1.63 -0.02; Zn 65: -1.52 0.84 -0.33; In 10: 2.02 0.74 -0.66; O 153: 1.38 2.26 0.69; Ga 18: 0.63 1.74 2.31; O 85: -1.01 2.32 1.75; O 91: 0.88 0.16 3.25; O 72: 0.79 -2.54 -1.16; O 84: 1.24 0.90 -2.54; O 137: -0.88 2.57 -1.22; O 93: -0.88 -2.21 1.89; O 143: -2.18 0.38 -2.24; O 159: -3.04 0.66 0.77; O 156: -2.10 -2.43 -0.63; Zn 70: -0.96 -1.03 3.40; O 150: 1.92 -2.53 1.70; O 77: 3.31 -0.90 -0.85; Zn 42: 2.52 -2.48 -0.12; Zn 56: 2.46 -1.13 2.86; Ga 28: 0.32 2.49 -2.63; In 6: -0.45 3.86 0.38; Zn 54: -3.16 -1.22 -1.67; Zn 53: 0.61 -2.41 -3.11", "atoms": [{"line": "O 1s of atom 153", "is": "the most changed O within 4 Å", "neighbours_(and_how_many_O_each_metal_has)": "Ga at 1.86 Å (4 O), Zn at 2.04 Å (4 O), In at 2.13 Å (4 O), In at 2.46 Å (6 O)", "from_the_defect_Å": 2.4, "in_the_perfect_film": "Ga at 1.90 Å (5 O), Zn at 1.98 Å (4 O), In at 2.24 Å (6 O), In at 2.27 Å (5 O)", "moved_from_there_Å": 0.27, "initial-state_shift_in_r²SCAN_eV": 0.74, "of_which_the_change_from_the_perfect_film_eV": 0.59, "shift_with_the_hole_eV": {"r²SCAN": 0.53, "LAK": 0.57, "HSE06": 0.59}}, {"line": "Zn 2p of atom 38", "is": "the nearest metal to an H on metal", "neighbours": "O at 1.91, 1.94 and 2.04 Å; H at 1.68 Å; nearest metal Zn at 2.72 Å", "from_the_defect_Å": 1.68, "in_the_perfect_film": "O at 1.93, 1.94, 1.97 and 2.05 Å; nearest metal Zn at 2.83 Å", "moved_from_there_Å": 0.15, "initial-state_shift_in_r²SCAN_eV": 0.95, "of_which_the_change_from_the_perfect_film_eV": 0.87, "shift_with_the_hole_eV": {"r²SCAN": 0.47, "LAK": 0.42, "HSE06": 0.45}}], "other_atoms_within_4_Å": {"columns": "the atom (and its neighbours), its distance from the defect in Å, its initial-state shift in r²SCAN, and the change in that from the perfect film, in eV", "rows": ["Zn 65 (3 O and 1 H, was 4 O) 1.77 0.89 0.71", "In 10 (4 O and 1 H, was 5 O) 2.21 0.82 0.53", "Ga 18 (4 O, was 5 O) 2.46 0.59 0.17", "O 85 (In2Ga, was In2GaZn) 2.78 0.10 0.26", "O 91 (InGaZn2) 2.88 0.98 0.26", "O 72 (Zn4) 2.90 -0.27 0.11", "O 84 (InGaZn) 2.97 0.37 0.22", "O 137 (In2GaZn) 2.98 0.65 0.21", "O 93 (GaZn3) 2.99 0.58 0.18", "O 143 (InZn3) 3.15 -0.23 0.05", "O 159 (InZn2) 3.21 -0.67 0.09", "O 156 (Zn4) 3.27 0.13 0.09", "Zn 70 (4 O) 3.39 0.30 0.17", "O 150 (GaZn2) 3.45 -0.20 0.04", "O 77 (In3Zn) 3.53 0.58 0.25", "Zn 42 (4 O) 3.53 -0.30 0.03", "Zn 56 (4 O) 3.56 -0.10 0.06", "Ga 28 (4 O) 3.63 0.15 0.11", "In 6 (6 O) 3.74 0.08 0.24", "Zn 54 (4 O) 3.78 -0.15 0.06", "Zn 53 (4 O) 3.98 -0.04 0.04"]}, "initial-state_shifts_in_r²SCAN_of_the_cell's_89_O": {"mean_change_from_the_perfect_film_of_the_12_within_4_Å_eV": 0.2, "greatest_eV": {"here": 0.98, "at_the_same_sites_in_the_perfect_film": 0.72}, "number_over_+0.8_eV": {"here": 1, "at_the_same_sites_in_the_perfect_film": 0}}, "rough_addition_to_the_shifts_beside_the_defect_if_it_were_alone,_with_no_background_or_free_carriers,_as_a_point_charge_in_the_film's_calculated_static_permittivity_eV": 0.23, "mean_seconds_for_one_hole_on_16_vCPUs,_with_the_last_two_starting_from_r²SCAN's_orbitals": {"the start in PBEsol": 212, "r²SCAN": 380, "LAK": 412, "HSE06": 2431}, "run_times": ["r²SCAN ground state, with core levels and field gradients, in VASP, 2 runs (162 atoms): 526 to 559 s each on 16 vCPUs (AMD EPYC).", "single points with a core hole in r²SCAN, then LAK, then HSE06, in VASP, 2 runs (162 atoms): 3,082 to 3,794 s each on 16 vCPUs (AMD EPYC).", "LAK ground state, with core levels and field gradients, in VASP (162 atoms): 876 s on 16 vCPUs (AMD EPYC).", "HSE06 ground state, with core levels and field gradients, in VASP (162 atoms): 2,996 s on 16 vCPUs (AMD EPYC)."]}